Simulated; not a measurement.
{"property": "binding energies and charge levels of a defect pair", "host": "zinc-blende GaAs", "formula": "GaAs", "space_group": "F-43m", "defect": "As on a site of Ga next to Sn on a site of Ga", "symbol": "As_Ga–Sn_Ga", "method": "The defects' values and the gaps are calculated by DFT, and not measured. The main ones are the hybrid HSE06's, with r²SCAN's beside them where those were obtained. The program is the DFT code, a plane-wave PAW code, at 420 eV, with one mean-value k-point in each supercell. In every functional the cell is held at r²SCAN's lattice, and the host's sites and the distances between them are r²SCAN's. At each charge r²SCAN relaxed many starts in the small cell (sites, bonds made or broken, spins and random moves), and the best of those in the main cell. HSE06 then relaxed the best few at the charges that might be stable, with further starts where a carrier might settle on one atom. In the main cell the lowest states' energies add r²SCAN's change from that k-point to a 2×2×2 mesh. Charged cells have Kumagai and Oba's correction (Phys. Rev. B 89, 195205), by our own code, with the static permittivity. Band edges are the perfect crystal's in the same functional, a hybrid's from a coarse mesh plus r²SCAN's change to a fine one, and they aren't shifted to the measured gap. As a check of the size, r²SCAN's lowest structures were relaxed again in the large cell. There is no spin–orbit coupling, dispersion term or vibrational energy. Each run's spin is collinear and fixed. Open shells with no net spin were tried only on dangling bonds in a covalent crystal, or where some moments had turned over by themselves. Holes on separate anions were mostly tried only with parallel spins, so their net spin is undecided.", "known_error": "Against 60 measured levels of pairs, most of them in Si and none a deep one in an oxide, this method's HSE06 missed by 0.09 eV on average and by at most 0.42, so close levels or spins may be in the wrong order, and 14 of the 60 came out metastable or at or beyond a band's edge. Against 18 measured binding energies HSE06 missed by 0.21 eV on average and by at most 0.74, nearly always binding too strongly. Other functionals' values weren't checked against measurements. Levels in wide-gap oxides and nitrides are probably less sure, since they move with the share of exact exchange. The large cell moved about 95% of r²SCAN's levels and bindings by 0.09 eV or less, though it tends to move a layered host's further. Searching 61 defects again, with three times the random moves, found a lower state in HSE06 for 5 of them, by 0.2 to 0.5 eV, and at 7 of 183 stable charges.", "definitions": "The two parts are nearest neighbours of their kinds of site, and an interstitial lies beside its partner or on an atom beside it. A binding energy is the separate parts' energy less the pair's, so it's positive where they attract. At a fixed charge the parts share it in the cheapest way that their counted states allow, which may leave a hole (h⁺) or an electron (e⁻) to the crystal. At a given Fermi level each has its own stable charge, and electrons come and go at that level. A neutral defect is the lowest of its neutral state and its charged ones with their carriers given to the crystal, at the band's edge or self-trapped. Each charge has the lowest sites, shape and spin that were found for it, so a level may join states on unlike sites. Levels are thermodynamic. Stable charges, structures and unlabelled values are HSE06's. A level at or just beyond an edge is of a localised state, and may lie inside the real gap, above all where HSE06's is too narrow. Another functional's values are for the same charges, from its own valence band, and may lie outside its own gap. They're left out where no such state was obtained in it, or its lowest isn't counted. A state isn't counted if a carrier has over 30% of its weight spread on the far half of the atoms, so shallow, hydrogen-like levels are missing, and such a donor or acceptor shows as charged across the gap. Nor is one in which the host breaks down at an extreme charge, by joining its anions with more holes than the parts bring or by further atoms leaving their sites, though most that have a milder charge's shape do count, as do most pairs with v_O at +2. Such states weren't searched in full. A state's energy is its cell's less the perfect cell's, with its electrons exchanged at the valence band's top and no reservoir for its atoms. Its nearest atoms are in Å from its middle. An atom's moment is the spin in its share of the cell, which can be a neighbour's dangling bond's. A small v is a vacancy.", "notes_with_values_in_HSE06_unless_they_name_another_method": [], "band_gap_eV": {"HSE06": 1.35, "r2SCAN": 0.96}, "binding_energies": {"at_fixed_charge": [{"reaction": "As_Ga(+2) + Sn_Ga(+1) → As_Ga–Sn_Ga(+3)", "binding_eV": {"HSE06": -0.53, "r2SCAN": -0.51, "r2SCAN_in_the_large_cell": -0.51}}, {"reaction": "As_Ga(+1) + Sn_Ga(+1) → As_Ga–Sn_Ga(+2)", "binding_eV": {"HSE06": -0.28, "r2SCAN": -0.27, "r2SCAN_in_the_large_cell": -0.27}}, {"reaction": "As_Ga(0) + Sn_Ga(+1) → As_Ga–Sn_Ga(+1)", "binding_eV": {"HSE06": -0.01, "r2SCAN": -0.02, "r2SCAN_in_the_large_cell": -0.01}}, {"reaction": "As_Ga(0) + Sn_Ga(+1) + e⁻ → As_Ga–Sn_Ga(0)", "binding_eV": {"HSE06": 0.01}}], "by_fermi_level_in_HSE06": [{"fermi_level": "the valence band's top", "reaction": "As_Ga(+2) + Sn_Ga(+1) → As_Ga–Sn_Ga(+3)", "binding_eV": {"HSE06": -0.53}}, {"fermi_level": "mid-gap", "reaction": "As_Ga(+1) + Sn_Ga(+1) + e⁻ → As_Ga–Sn_Ga(+1)", "binding_eV": {"HSE06": -0.19}}, {"fermi_level": "the conduction band's bottom", "reaction": "As_Ga(0) + Sn_Ga(+1) + e⁻ → As_Ga–Sn_Ga(0)", "binding_eV": {"HSE06": 0.01}}], "between_neutral_defects_in_HSE06": {"binding_eV": {"HSE06": 0.01}, "with_their_carriers_in_the_crystal": ["Sn_Ga(+1)"]}, "further_apart_in_r2SCAN": {"charge": 3, "about": "Some pairings beyond nearest neighbours, on the nearest pair's kinds of site, each relaxed once at its spin, with no search. A negative energy means that it's bound more strongly.", "pairings": [{"sites_apart_Å": 5.67, "energy_above_the_nearest_pair_eV": {"r2SCAN": -0.13}}]}}, "stable_charges_in_HSE06": [3, 2, 1, 0], "charge_transition_levels": [{"transition": "(+3/+2)", "above_valence_band_eV": {"HSE06": 0.23, "r2SCAN": -0.04, "r2SCAN_in_the_large_cell": -0.03}, "below_conduction_band_in_HSE06_eV": 1.12}, {"transition": "(+2/+1)", "above_valence_band_eV": {"HSE06": 0.59, "r2SCAN": 0.35, "r2SCAN_in_the_large_cell": 0.36}, "below_conduction_band_in_HSE06_eV": 0.76}, {"transition": "(+1/0)", "above_valence_band_eV": {"HSE06": 1.33, "r2SCAN": 1.12, "r2SCAN_in_the_large_cell": 1.13}, "below_conduction_band_in_HSE06_eV": 0.02}], "parts_alone": {"As_Ga": {"stable_charges_in_HSE06": [2, 1, 0], "charge_transition_levels": [{"transition": "(+2/+1)", "above_valence_band_eV": {"HSE06": 0.49, "r2SCAN": 0.2, "r2SCAN_in_the_large_cell": 0.22}, "below_conduction_band_in_HSE06_eV": 0.86}, {"transition": "(+1/0)", "above_valence_band_eV": {"HSE06": 0.85, "r2SCAN": 0.6, "r2SCAN_in_the_large_cell": 0.61}, "below_conduction_band_in_HSE06_eV": 0.49}]}, "Sn_Ga": {"stable_charges_in_HSE06": [1], "charge_transition_levels": []}}, "states": [{"method": "HSE06, with r²SCAN's change to the finer mesh in its energy", "charge": 3, "stable_for_fermi_levels_eV": [0.0, 0.23], "net_spin_μB": 0, "structure": "One Sn lies on a 4-fold site of Ga, with 4 As at 2.58 to 2.64 Å. One As lies on a 4-fold site of Ga, with 4 As at 2.47 Å. Those two atoms are 4.08 Å apart.", "energy_eV": {"HSE06": -3316.569}, "of_which_Kumagai_Oba_correction_eV": 0.9, "nearest_atoms": ["Sn -0.01 -1.44 -1.44", "As 0.01 1.44 1.44", "As 1.47 2.85 2.86", "As -1.39 -0.01 2.86", "As 1.54 0.06 0.07", "As -1.40 2.86 -0.01", "As -1.46 -2.94 0.08", "As -1.47 0.08 -2.94", "As 1.54 -2.91 -2.91"]}, {"method": "HSE06, with r²SCAN's change to the finer mesh in its energy", "charge": 2, "stable_for_fermi_levels_eV": [0.23, 0.59], "net_spin_μB": 1, "structure": "One As lies on a 4-fold site of Ga, with 4 As at 2.51 to 2.57 Å. One Sn lies on a 4-fold site of Ga, with 4 As at 2.59 to 2.61 Å. Those two atoms are 4.06 Å apart. Its largest moments, in μB, are 0.20 on As, 0.17 on As, 0.17 on As and 0.11 on As.", "energy_eV": {"HSE06": -3316.337}, "of_which_Kumagai_Oba_correction_eV": 0.431, "nearest_atoms": ["As 0.01 1.43 -1.43", "Sn -0.01 -1.43 1.43", "As -1.45 2.87 -2.87", "As 1.46 2.92 0.03", "As 1.46 -0.03 -2.92", "As -1.60 0.02 -0.02", "As -1.52 -2.92 2.92", "As 1.48 -2.92 -0.08", "As 1.48 0.08 2.92"]}, {"method": "HSE06, with r²SCAN's change to the finer mesh in its energy", "charge": 1, "stable_for_fermi_levels_eV": [0.59, 1.33], "net_spin_μB": 0, "structure": "One As lies between the sites, with 3 As at 2.45 Å and 3 Ga at 3.09 Å. One Sn lies on a 4-fold site of Ga, with 4 As at 2.57 to 2.61 Å. A 4-fold site of Ga is empty, 1.37 Å from the As and 3.94 Å from the Sn. Those two atoms are 5.13 Å apart.", "energy_eV": {"HSE06": -3315.752}, "of_which_Kumagai_Oba_correction_eV": 0.121, "nearest_atoms": ["As 1.45 -0.56 1.45", "Sn -2.12 0.33 -2.12", "As -0.53 1.58 -0.53", "As 2.14 -1.23 -0.80", "As -0.80 -1.23 2.14", "As 2.13 1.70 2.13", "As -3.67 1.73 -3.67", "As -3.66 -1.23 -0.71", "As -0.71 -1.23 -3.66", "Ga 3.56 0.25 3.56", "Ga 3.56 -2.67 0.65", "Ga 0.65 -2.67 3.56"]}, {"method": "HSE06, with r²SCAN's change to the finer mesh in its energy", "charge": 0, "stable_for_fermi_levels_eV": [1.33, 1.35], "net_spin_μB": 1, "structure": "One As lies between the sites, with 3 As at 2.51 Å and 3 Ga at 3.22 to 3.23 Å. One Sn lies on a 4-fold site of Ga, with 4 As at 2.57 to 2.61 Å. A 4-fold site of Ga is empty, 1.10 Å from the As and 3.92 Å from the Sn. Those two atoms are 4.87 Å apart. Its largest moments, in μB, are 0.34 on As, 0.11 on As, 0.10 on As and 0.10 on As.", "energy_eV": {"HSE06": -3314.424}, "of_which_Kumagai_Oba_correction_eV": 0, "nearest_atoms": ["As 1.35 -0.45 1.35", "Sn -2.06 0.27 -2.06", "As -0.47 1.52 -0.47", "As 2.23 -1.32 -0.83", "As -0.83 -1.32 2.23", "As 2.23 1.74 2.22", "As -3.61 1.67 -3.61", "As -3.61 -1.29 -0.65", "As -0.65 -1.29 -3.61", "Ga 3.58 0.21 3.58", "Ga 3.58 -2.68 0.69", "Ga 0.69 -2.68 3.58"], "next_state_found": {"method": "HSE06, with r²SCAN's change to the finer mesh in its energy", "higher_by_eV": {"HSE06": 0.12}, "net_spin_μB": 1, "structure": "One As lies between the sites, with 3 As at 2.49 to 2.55 Å and 1 Sn at 3.14 Å. One Sn lies on a 4-fold site of Ga, with 5 As at 2.59 to 3.14 Å. A 4-fold site of Ga is empty, 1.02 Å from the As and 3.92 Å from the Sn. Those two atoms are 3.14 Å apart. Its largest moments, in μB, are 0.32 on As, 0.14 on As, 0.10 on As and 0.10 on As."}}, {"method": "HSE06, with r²SCAN's change to the finer mesh in its energy", "charge": -1, "stable_for_fermi_levels_eV": null, "net_spin_μB": 0, "structure": "One As lies between the sites, with 2 Ga at 2.44 Å and 2 As at 2.45 to 2.90 Å. One As lies between the sites, with 3 As at 2.45 to 2.48 Å and 1 Sn at 2.84 Å. One Sn lies 0.32 Å from a 4-fold site of Ga, with 5 As at 2.68 to 3.36 Å. A 4-fold site of Ga is empty, 2.12 Å from the As, 1.14 Å from the As and 3.77 Å from the Sn. A 4-fold site of As is empty, 1.24 Å from the As, 2.17 Å from the As and 2.14 Å from the Sn. The two empty sites are 2.45 Å apart.", "energy_eV": {"HSE06": -3312.949}, "of_which_Kumagai_Oba_correction_eV": 0.044}], "search": {"charges_tried": [-3, -2, -1, 0, 1, 2, 3, 4, 5], "r2SCAN_relaxations_in_the_small_cell": 503, "r2SCAN_relaxations_in_the_main_cell": 42, "HSE06_relaxations": 15}, "host_crystal": {"lattice": "relaxed in r²SCAN", "primitive_cell_Å": ["2.8335 -2.8335 0.0000", "-2.8335 0.0000 -2.8333", "2.8335 2.8335 0.0000"], "atoms_Å": ["Ga 0.0000 0.0000 0.0000", "As 1.4167 -1.4167 -1.4167"], "static_permittivity_in_r2SCAN_xx_yy_zz": [13.6, 13.6, 13.6], "supercells": {"small": {"atoms": 64, "nearest_image_Å": 11.3}, "main": {"atoms": 216, "nearest_image_Å": 17.0, "matrix": [[3, 6, 3], [3, 0, 3], [3, 0, -3]], "k_point": [0.23, -0.23, -0.25]}, "large": {"atoms": 440, "nearest_image_Å": 23.7}}}, "run_times": ["search of many r²SCAN relaxations, four at a time, in the small cell, 13 runs (64 atoms): 941 to 3,252 s each on 16 vCPUs (AMD EPYC).", "r²SCAN relaxation, in the main cell: 72 s on 32 vCPUs (AMD EPYC).", "r²SCAN relaxation, in the main cell, 43 runs: 6 to 27 s each on one H100.", "HSE06 band edges, in the primitive cell (2 atoms): 15 s on 32 vCPUs (AMD EPYC).", "r²SCAN band edges, in the primitive cell, 2 runs (2 atoms): 6 to 25 s each on 32 vCPUs (AMD EPYC).", "HSE06 relaxation, in the main cell, 16 runs: 16 to 56 s each on one H100.", "r²SCAN single point, in the main cell on 2×2×2 k-points: 273 s on 32 vCPUs (AMD EPYC).", "r²SCAN single point, in the main cell on 2×2×2 k-points, 25 runs: 10 to 21 s each on one H100.", "r²SCAN single point, in the main cell, 10 runs: 5 to 8 s each on one H100.", "r²SCAN relaxation, in the large cell, 6 runs: 14 to 39 s each on one H100."]}